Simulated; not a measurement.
{"formula": "BaMoO3", "space_group": "C222_1", "property": "phonon spectrum", "method": {"name": "harmonic phonons by finite displacements in r²SCAN+U", "program": "The DFT code for the forces and phonopy 4.13 for the interpolation, with our own scripts for the force constants and sums", "known_error": "In our tests of r²SCAN on magnetic insulators, mostly with a U, the highest optical frequency at Γ, without any longitudinal shift, was typically 1% from the measured one and at worst 35% (17 crystals), and the entropy, which lacks the spins' part, up to 22% too low (4)."}, "notes": ["The force constants are from frozen waves at 8 distinct wavevectors, on a superlattice that is at least 11 Å across.", "Its magnetic state has less symmetry than its space group, as has any distortion that comes with it, which can split modes, and where it makes two kinds of one named point, the softer is listed.", "The LO–TO splitting is from Born charges and ε∞ found by perturbation theory with PBEsol+U, on the crystal as relaxed in PBEsol+U, with a U of 4.38 eV on Mo, so the longitudinal modes and the highest frequency are less sure than the rest.", "The optical frequencies at Γ are without the shift of the longitudinal modes.", "The sums over the modes are given whether or not the crystal survives to each temperature, and leave out anharmonicity, thermal expansion and the spins' part.", "An instability between the calculated wavevectors could be missed, as could a weak one to a uniform strain.", "The Debye temperature is that of a Debye spectrum with the same mean frequency, and can lie far from the usual one, which rests on the sound waves.", "The dispersion's lines are in the reciprocal axes of the conventional cell, and run from Γ up to the wave that doubles the primitive cell. A point with * is interpolated, which is least sure for the lowest branches, and can make a real mode imaginary. At ζ = 0 the longitudinal modes have their shift for that direction. The moments make some equivalent directions unlike. Each line is only one of those, and its indices don't say which.", "Wavevectors q are in the reciprocal axes of the conventional cell. After ≡ comes the shortest equivalent one.", "The remaining notes are on the crystal's structure and ground state.", "The gap in r²SCAN+U may be too narrow, but a U on Mo or W can also open a gap in a crystal that is really a metal.", "r²SCAN+U can choose the wrong magnetic order, or give one to a crystal that really has none.", "With a U, an order of the d orbitals can distort a crystal far more than it really does."], "caution": "Some of these results are doubtful; see the notes after them.", "values": {"has_imaginary_modes": false, "highest_frequency_cm-1": 728, "optical_frequencies_at_gamma_cm-1": [30, 35, 40, 53, 74, 83, 84, 98, 102, 102, 111, 116, 118, 120, 122, 143, 155, 187, 191, 194, 198, 202, 209, 219, 233, 239, 254, 264, 265, 279, 299, 308, 315, 315, 327, 336, 357, 363, 373, 385, 391, 399, 399, 405, 514, 517, 526, 541, 541, 589, 598, 605, 608, 623, 623, 682, 710], "highest_longitudinal_frequency_at_gamma_cm-1": 717, "frequencies_at_zone_boundary_cm-1": {"q = (1, 0, 0) ≡ (0, 1, 0)": [23, 31, 69, 77, 83, 84, 85, 89, 90, 93, 102, 110, 116, 118, 125, 133, 138, 154, 164, 172, 185, 188, 189, 202, 207, 214, 219, 244, 257, 264, 278, 285, 290, 311, 313, 315, 327, 333, 353, 364, 371, 381, 385, 394, 403, 412, 420, 430, 522, 540, 548, 552, 577, 606, 613, 619, 663, 666, 681, 728], "q = (1/2, 1/2, 0)": [24, 34, 73, 78, 78, 83, 86, 87, 90, 94, 101, 111, 114, 123, 126, 139, 154, 155, 162, 164, 181, 186, 187, 195, 203, 211, 220, 227, 255, 261, 263, 277, 285, 294, 307, 312, 328, 332, 337, 340, 384, 387, 391, 394, 399, 417, 433, 458, 514, 522, 542, 555, 594, 595, 606, 618, 648, 673, 698, 711], "q = (1, 0, 1/2) ≡ (0, 1, 1/2)": [27, 27, 74, 74, 84, 84, 85, 85, 89, 89, 111, 111, 114, 114, 116, 116, 150, 150, 164, 164, 190, 190, 196, 196, 219, 219, 239, 239, 257, 257, 270, 270, 306, 306, 311, 311, 328, 328, 352, 352, 378, 378, 394, 394, 410, 410, 421, 421, 532, 532, 549, 549, 592, 592, 616, 616, 668, 668, 703, 703], "q = (1/2, 1/2, 1/2)": [28, 28, 74, 74, 80, 80, 89, 89, 93, 93, 108, 108, 115, 115, 117, 117, 152, 152, 176, 176, 184, 184, 192, 192, 204, 204, 234, 234, 254, 254, 269, 269, 289, 289, 307, 307, 333, 333, 336, 336, 388, 388, 398, 398, 407, 407, 438, 438, 520, 520, 548, 548, 599, 599, 608, 608, 664, 664, 699, 699], "q = (0, 0, 1/2)": [33, 33, 35, 35, 48, 48, 82, 82, 96, 96, 97, 97, 111, 111, 115, 115, 125, 125, 128, 128, 180, 180, 186, 186, 209, 209, 231, 231, 263, 263, 264, 264, 291, 291, 307, 307, 328, 328, 352, 352, 371, 371, 392, 392, 398, 398, 518, 518, 522, 522, 549, 549, 601, 601, 606, 606, 619, 619, 708, 708]}, "dispersion_cm-1": {"(ζ, 0, 0)": {"ζ = 0": [0, 0, 0, 30, 35, 40, 53, 75, 83, 83, 98, 102, 104, 111, 116, 118, 120, 143, 155, 159, 187, 192, 194, 198, 202, 209, 220, 233, 239, 254, 264, 266, 279, 299, 308, 315, 322, 327, 336, 357, 370, 373, 391, 391, 399, 399, 405, 514, 526, 532, 541, 582, 589, 598, 605, 608, 623, 682, 698, 710], "ζ = 1/2*": [21, 34, 70, 74, 81, 84, 86, 87, 89, 97, 97, 117, 118, 129, 130, 134, 147, 151, 167, 168, 172, 188, 188, 195, 198, 213, 220, 237, 240, 268, 269, 274, 286, 299, 303, 318, 318, 322, 344, 346, 381, 386, 390, 397, 398, 420, 430, 457, 519, 522, 538, 558, 586, 596, 614, 617, 646, 674, 700, 709], "ζ = 1": [23, 31, 69, 77, 83, 84, 85, 89, 90, 93, 102, 110, 116, 118, 125, 133, 138, 154, 164, 172, 185, 188, 189, 202, 207, 214, 219, 244, 257, 264, 278, 285, 290, 311, 313, 315, 327, 333, 353, 364, 371, 381, 385, 394, 403, 412, 420, 430, 522, 540, 548, 552, 577, 606, 613, 619, 663, 666, 681, 728]}, "(0, ζ, 0)": {"ζ = 0": [0, 0, 0, 30, 35, 40, 53, 74, 83, 83, 98, 102, 103, 111, 118, 120, 122, 143, 143, 161, 187, 191, 194, 199, 202, 209, 219, 233, 239, 255, 264, 265, 279, 299, 308, 315, 315, 336, 349, 357, 363, 373, 385, 391, 399, 402, 405, 517, 526, 541, 541, 548, 589, 598, 605, 623, 623, 682, 689, 717], "ζ = 1/2*": [24, 38, 45, 55, 68, 76, 81, 83, 91, 98, 99, 103, 108, 116, 116, 121, 130, 135, 161, 163, 185, 189, 194, 203, 208, 212, 213, 237, 251, 262, 262, 270, 299, 301, 315, 317, 322, 325, 354, 362, 363, 377, 383, 395, 396, 402, 417, 475, 523, 533, 540, 554, 591, 604, 615, 615, 639, 678, 686, 722], "ζ = 1": [23, 31, 69, 77, 83, 84, 85, 89, 90, 93, 102, 110, 116, 118, 125, 133, 138, 154, 164, 172, 185, 188, 189, 202, 207, 214, 219, 244, 257, 264, 278, 285, 290, 311, 313, 315, 327, 333, 353, 364, 371, 381, 385, 394, 403, 412, 420, 430, 522, 540, 548, 552, 577, 606, 613, 619, 663, 666, 681, 728]}, "(0, 0, ζ)": {"ζ = 0": [0, 0, 0, 35, 40, 53, 53, 74, 83, 84, 98, 102, 102, 111, 116, 118, 122, 127, 148, 155, 187, 191, 195, 198, 202, 209, 219, 233, 244, 254, 264, 265, 281, 299, 308, 315, 327, 336, 337, 363, 368, 373, 385, 399, 399, 399, 512, 514, 517, 526, 541, 551, 594, 598, 605, 608, 623, 623, 710, 710], "ζ = 1/4*": [20, 21, 32, 38, 41, 52, 60, 86, 88, 88, 96, 101, 101, 112, 116, 119, 123, 126, 140, 141, 182, 187, 190, 190, 203, 216, 221, 233, 253, 258, 265, 266, 284, 297, 307, 312, 327, 332, 343, 360, 369, 372, 387, 397, 398, 399, 515, 516, 519, 525, 544, 550, 596, 601, 606, 606, 621, 621, 709, 709], "ζ = 1/2": [33, 33, 35, 35, 48, 48, 82, 82, 96, 96, 97, 97, 111, 111, 115, 115, 125, 125, 128, 128, 180, 180, 186, 186, 209, 209, 231, 231, 263, 263, 264, 264, 291, 291, 307, 307, 328, 328, 352, 352, 371, 371, 392, 392, 398, 398, 518, 518, 522, 522, 549, 549, 601, 601, 606, 606, 619, 619, 708, 708]}}, "density_of_states": {"bin_width_cm-1": 40, "percent_of_modes": [3, 5, 15, 7, 8, 7, 7, 7, 7, 8, 4, 1, 1, 6, 3, 4, 3, 3, 0]}, "mean_frequency_cm-1": 296, "mean_frequency_by_element_cm-1": {"Ba": 87, "Mo": 233, "O": 387}, "debye_temperature_of_the_mean_frequency_K": 568, "widest_gap_cm-1": 0, "zero_point_energy_meV_per_atom": 55.1, "vibrational_free_energy_meV_per_atom": {"50 K": 55, "100 K": 52, "200 K": 38, "298 K": 16, "600 K": -89, "1000 K": -285}, "vibrational_entropy_J_per_K_mol_atoms": {"50 K": 2.9, "100 K": 8.1, "200 K": 17.6, "298 K": 25.1, "600 K": 40.7, "1000 K": 53.0}, "isochoric_heat_capacity_J_per_K_mol_atoms": {"50 K": 4.9, "100 K": 10.3, "200 K": 17.1, "298 K": 20.4, "600 K": 23.6, "1000 K": 24.4}, "isochoric_specific_heat_at_298_K_J_per_g_K": 0.363, "mean_on_site_force_constant_N_per_m": {"Ba": 77, "Mo": 410, "O": 169}, "rms_displacement_along_one_axis_at_298_K_Å": {"Ba": 0.128, "Mo": 0.067, "O": 0.096}, "rms_displacement_along_one_axis_at_0_K_Å": {"Ba": 0.043, "Mo": 0.033, "O": 0.06}, "rms_displacement_by_axis_at_298_K_Å": {"Ba": {"a": 0.092, "b": 0.093, "c": 0.179}, "Mo": {"a": 0.065, "b": 0.069, "c": 0.068}, "O": {"a": 0.096, "b": 0.098, "c": 0.093}}}, "measured": ["Measured on BaMoO3 (cubic perovskite, Pm-3m): heat capacity 103.4 J/(mol K) (powder, 298 K, thermal-relaxation calorimetry).", "Measured on BaMoO3 (cubic perovskite, Pm-3m): heat capacity 103.4 J/(mol K), or 20.68 J/(K·mol of atoms) (powder, 298 K, thermal-relaxation calorimetry).", "Measured on BaMoO3 (Pm-3m): standard entropy 33.7 cal/(mol K) (298 K)."], "structure": {"cell": {"a": 5.899, "b": 10.099, "c": 9.685}, "sites": [["Ba", "4a", 0.0025, 0, 0], ["Ba", "4b", 0, 0.6729, 0.25], ["Mo", "8c", 0.0001, 0.3361, 0.3862], ["O", "4a", 0.5036, 0, 0], ["O", "4b", 0, 0.182, 0.25], ["O", "8c", 0.2337, 0.4132, 0.2568], ["O", "8c", 0.247, 0.2509, 0.0056]], "relaxed_in": "r²SCAN+U (U = 2.7 eV on Mo)", "starting_structure": "a calculated one from the Open Quantum Materials Database"}, "ground_state": {"method": "r²SCAN+U", "program": "dft", "energy_above_hull_meV_per_atom": 73, "magnetic_order": "antiferromagnetic"}, "notes_on_the_results": {"notes": ["The zone's boundary is listed only where a wave doubles the cell. The softest mode there has 98% of its kinetic energy on Ba, and moves the atoms mostly along c. Ba moves furthest.", "The spectrum has no gap wider than 6 cm⁻¹.", "The forces are those of its calculated antiferromagnetic order at 0 K.", "Its d or f orbitals are ordered, and how its modes split depends on which of their states the search found.", "The remaining notes are on the crystal's structure and ground state.", "The crystal's relaxation began in space group P6_3/mmc with 20 atoms in the primitive cell, and didn't keep that symmetry.", "The crystal lies 73 meV per atom above another structure of this formula, one built by analogy with a form of SrMoO₃, in space group P4/mmm.", "Another structure of this formula, one from the Materials Project in space group P4/mmm, lies 54 meV per atom below the crystal.", "A U works against bonds between atoms of Mo or W, and favours moments in their place: in our tests with r²SCAN, it removed the pairs of MoO₂'s measured structure, and took the real La₂Mo₂O₇ from 9 to 67 meV per atom above the hull. This crystal has such bonds, so its energy above the hull is probably too high. Here such atoms have moments and lie near enough to bond, so those moments, the structure and any gap may be false."]}, "run_times": {"this_property": ["r²SCAN+U single point, 271 runs (spin-polarised): from 41 s (40 atoms, 48 k-points) to 4.0 min (80 atoms, 24 k-points) on 16 vCPUs (AMD EPYC), summing to 8.4 h.", "PBEsol+U single point, 2 runs (40 atoms, 16 k-points, spin-polarised): 50 to 67 s each on 4 vCPUs (AMD EPYC).", "PBEsol+U search for the lowest filling of the orbitals (40 atoms, 6 k-points, spin-polarised, light settings): 11 min on 4 vCPUs (AMD EPYC).", "PBEsol+U relaxation, 2 runs (40 atoms, spin-polarised): 66 s (72 k-points, 2 steps) and 2.2 min (16 k-points, 15 steps) on 16 vCPUs (AMD EPYC).", "PBEsol+U single point with band energies, 3 runs (40 atoms, 72 k-points, spin-polarised): from 1.7 min (bands at 30 k-points) to 2.9 min (bands at 68 k-points) on 16 vCPUs (AMD EPYC), summing to 6.9 min.", "PBEsol+U DFPT permittivity and Born charges with their ground state (40 atoms, 54 k-points, 96-point k-mesh for the field's response in a reduced basis, spin-polarised): 19 min on 32 vCPUs (AMD EPYC).", "phonopy, phonon spectrum and thermal properties from given force constants (20 atoms): 7 s on 4 vCPUs (AMD EPYC).", "phonopy, phonon density of states from given force constants (20 atoms): 4 s on 4 vCPUs (AMD EPYC).", "phonopy, phonon dispersion from given force constants (20 atoms): 2 s on 4 vCPUs (AMD EPYC).", "Together these used 148 vCPU-hours."]}}